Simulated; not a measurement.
{"title": "Selective deposition: the packing of a layer of triazole [1,2,4-triazole] on bare Cu(111)", "series": [{"series": "Selective deposition: a layer of triazole [1,2,4-triazole] on each surface", "what_changes": "the surface"}, {"series": "Selective deposition: a layer of each inhibitor on bare Cu(111)", "what_changes": "the inhibitor"}], "layer": "a layer of C₂H₂N₃ from triazole, held by N–Cu bonds", "equation": "triazole → C₂H₂N₃* + ½ H₂", "notation": "A star marks what is bound to the surface.", "method": {"slab": "The slab was cut from the bulk crystal, with 4 atomic layers. The lowest 2 are held at the bulk's places. Its pattern was then repeated in a wider cell. For this record DFT relaxed all but the 54 held atoms of the slab's 108 (Cu₁₀₈), in a periodic cell of 13.08 by 13.08 Å at 120° (1.48 nm²) that is 22.5 Å high.", "dft": "Plane-wave PAW DFT, with a cutoff of 510 eV (around which the plane waves fade out), a 2×2 mesh of k-points shifted from Γ by 0.5 and 0.5 of a step, Gaussian smearing of 0.2 eV and a dipole correction. Each gas is one molecule in a box, at the same cutoff. Structures were converged on r²SCAN+rVV10's own forces, nearly always to 0.04 eV/Å, and to 0.1 unless a doubt says otherwise, by our optimiser, in which a learned potential only chooses the next point. Each energy is then a single point with a search for lower electronic states, magnetic ones included. The values in optB88-vdW, rev-vdW-DF2 and RPBE are such single points on r²SCAN+rVV10's structures, and not those methods' own minima or saddles. RPBE has no dispersion term, so can put a state that dispersion binds, as it does a large adsorbed molecule, far too high.", "form": "Its form is the product of a first reaction on the clean face: scission of its N–H bond. Our rule on r²SCAN+rVV10's rates picked it as the likeliest to last, of the forms that were calculated. The hydrogen that it leaves on the face is taken to go as H₂, with no barrier calculated. The fragment may well go on to lose more, which this layer leaves out.", "search": "Molecules were added one at a time, from 885 starts in all, which the potential PET-MAD (PET-MAD-S 1.6, learned from r²SCAN without spin), with D3(BJ) added, relaxed and ranked. The molecules could change their sites, and evenly spaced starts were tried too. The best were also annealed from 450 K with a second learned potential. At each listed coverage DFT took a few steps from the best few of each search, and relaxed the lowest. A lower packing may exist."}, "known_errors": ["This method's transition states missed our check against measurements: r²SCAN+rVV10 put 18 of 19, mostly of small molecules on silicon and metals, lower against the gas than experiments do, and was off by 0.38 eV on average (76% of their mean size, or 3.7 decades in a rate at 250 °C), and rev-vdW-DF2 by 0.30 eV (59%). A second check judged r²SCAN+rVV10's mean errors by pass marks that we fixed beforehand. Its measurements are mostly of small molecules, and its desorptions mostly of weakly bound ones, near 200 K. The 55 free-energy barriers to desorption from metals were 22% off, mostly too high, which passes, but is no better than guessing one value for all (rev-vdW-DF2 was 30% off, mostly too low, and misses). Without Au and Ag r²SCAN+rVV10's error is 32%, which would miss. The 31 on bare oxides and graphite were 18% off, which passes (rev-vdW-DF2 was 29% off, and misses). The 20 prefactors of desorption were 1.5 decades off, mostly too high, which only just passes, but is no better than guessing one value for all. The 16 free-energy barriers to a first reaction on metals were 26% off, mostly too low, which misses (rev-vdW-DF2 was 26% off, mostly too low, and misses). The 14 free-energy barriers to a layer's decomposition on metals were 51% off, mostly too high, which misses, and is no better than guessing one value for all (rev-vdW-DF2 was 50% off, and misses). The worst was four times too high, in a perfect layer that left its fragments no free site, and 3 more layers gave no value. The 10 chances that a precursor reacts at a collision were 4.2 decades off, too high in 8, which misses, and is no better than guessing one value for all (rev-vdW-DF2 was 4.0 decades off, too high in 8, and misses). About half of those references are our estimates from the dose that saturates a face, whereas the calculation is for its best site. The 12 chances that H₂ or CH₄ reacts at a collision with a metal were 1.6 decades off, too high in 12, which passes (rev-vdW-DF2 was 1.0 decades off, too high in 10, and passes). The 43 full layers' densities were 27% off, which misses. On metals the outcome was right for 42 of 43 molecules that react on heating, and 18 of 27 that leave whole, which misses. Another 5 of its slowest cases hadn't ended. No rate was checked for a precursor of Mo, Ru or Hf, on a native oxide, or for any precursor on a layer.", "Of 30 random early layers that were searched again, twice as hard and from another seed, 28 (nine on conductors) were compared in r²SCAN+rVV10, as the other two had since been given another form. The full layer's count changed in 10 (36%), by one molecule in seven and by two in three, so its density is rough. At the same coverage the mean energy of adding moved by 0.05 eV on average (4% of its mean size), either way. The first molecule's moved by over 0.1 eV in five, and by 0.69 eV (32%) at most.", "Every molecule takes one form, that of the first on the clean face, and counts only if it lies about as close to the face as that. Later reactions, such as further bonds to the face or cross-links, are left out, as are the barriers to adding each molecule. The cell holds a whole number of molecules, so the density comes in steps of 0.67 per nm². A real layer has disorder and gaps that so small a cell can't show.", "Energies are electronic ones, extrapolated to no smearing, with no zero-point, thermal or entropy terms and no spin–orbit coupling. They hold for this slab and coverage, and the slab's size wasn't varied for this case.", "These are calculated steps on ideal slabs, and no forecast of whether or where a film grows, even where the methods agree. A rule that we built on such steps called 22 of 50 published cases of selective deposition rightly (44%), where always saying “no selectivity” gets 25."], "coverages": {"about": "An energy of adding is the equation's, for each molecule that was added since the row before, and is negative where that is favourable. Heights are those of each molecule's top atom above the clean face's four highest heavy atoms. The hidden share and the widest opening (a circle's diameter) are of the molecules' van der Waals spheres, seen from straight above. The spacing is the mean distance to the nearest molecule's foot. Charges are Bader's, for each molecule's largest fragment. All but the energies are r²SCAN+rVV10's.", "in_order": [{"molecules": 0, "per_nm2": 0.0, "dipole_e_Å": 0.01, "work_function_eV": 4.94}, {"molecules": 1, "per_nm2": 0.7, "energy_of_adding_eV": {"r²SCAN+rVV10": -0.91, "rev-vdW-DF2": -0.66, "optB88-vdW": -0.74, "RPBE": 0.11}, "bonds_to_the_face": {"N–Cu": {"for_each_molecule": 2.0, "mean_Å": 1.95}}, "heights_Å": [4.0], "spacing_Å": 13.1, "hidden_share": 0.13, "widest_opening_Å": 10.0, "charge_e": -0.57, "dipole_e_Å": -0.1, "work_function_eV": 5.08}, {"molecules": 2, "per_nm2": 1.3, "bonds_to_the_face": {"N–Cu": {"for_each_molecule": 2.0, "mean_Å": 1.95}}, "heights_Å": [3.9, 4.0], "spacing_Å": 3.3, "hidden_share": 0.25, "widest_opening_Å": 7.7, "charge_e": -0.57, "dipole_e_Å": -0.18, "work_function_eV": 5.19}, {"molecules": 3, "per_nm2": 2.0, "bonds_to_the_face": {"N–Cu": {"for_each_molecule": 2.0, "mean_Å": 1.96}}, "heights_Å": [3.9, 3.9, 3.9], "spacing_Å": 3.9, "hidden_share": 0.38, "widest_opening_Å": 7.4, "charge_e": -0.58, "dipole_e_Å": -0.3, "work_function_eV": 5.33}, {"molecules": 4, "per_nm2": 2.7, "bonds_to_the_face": {"N–Cu": {"for_each_molecule": 2.2, "mean_Å": 1.99}}, "heights_Å": [3.9, 3.9, 3.9, 4.0], "spacing_Å": 3.9, "hidden_share": 0.51, "widest_opening_Å": 6.0, "charge_e": -0.58, "dipole_e_Å": -0.34, "work_function_eV": 5.39}, {"molecules": 5, "per_nm2": 3.4, "bonds_to_the_face": {"N–Cu": {"for_each_molecule": 2.0, "mean_Å": 1.97}}, "heights_Å": [3.9, 3.9, 3.9, 4.0, 4.0], "spacing_Å": 4.2, "hidden_share": 0.64, "widest_opening_Å": 4.9, "charge_e": -0.58, "dipole_e_Å": -0.54, "work_function_eV": 5.62}, {"molecules": 6, "per_nm2": 4.0, "bonds_to_the_face": {"N–Cu": {"for_each_molecule": 2.0, "mean_Å": 1.97}}, "heights_Å": [3.9, 3.9, 3.9, 4.0, 4.0, 4.0], "spacing_Å": 4.3, "hidden_share": 0.77, "widest_opening_Å": 4.7, "charge_e": -0.58, "dipole_e_Å": -0.66, "work_function_eV": 5.75}, {"molecules": 7, "per_nm2": 4.7, "bonds_to_the_face": {"N–Cu": {"for_each_molecule": 2.1, "mean_Å": 1.99}}, "heights_Å": [3.9, 3.9, 3.9, 3.9, 4.0, 4.0, 4.0], "spacing_Å": 4.2, "hidden_share": 0.89, "widest_opening_Å": 1.5, "charge_e": -0.58, "dipole_e_Å": -0.77, "work_function_eV": 5.88}, {"molecules": 8, "per_nm2": 5.4, "is": "the full layer", "bonds_to_the_face": {"N–Cu": {"for_each_molecule": 2.4, "mean_Å": 2.02}}, "heights_Å": [3.8, 3.8, 3.9, 3.9, 4.0, 4.0, 4.0, 4.0], "spacing_Å": 3.9, "hidden_share": 0.95, "widest_opening_Å": 0.9, "charge_e": -0.59, "dipole_e_Å": -0.79, "work_function_eV": 5.89}, {"molecules": 9, "per_nm2": 6.1, "is": "one more than the full layer", "bonds_to_the_face": {"N–Cu": {"for_each_molecule": 2.3, "mean_Å": 2.01}}, "heights_Å": [3.8, 3.8, 3.8, 3.9, 4.0, 4.0, 4.0, 4.0, 4.1], "spacing_Å": 3.5, "hidden_share": 0.99, "widest_opening_Å": 0.5, "charge_e": -0.58, "dipole_e_Å": -0.93, "work_function_eV": 6.07}]}, "full_layer": {"criterion": "By our own criterion the layer is full once further molecules would each gain over 0.5 eV less than the first, on average. That is the least limit that we use.", "molecules": 8, "per_nm2": 5.4, "count_by_each_method_among_the_listed_coverages": {"r²SCAN+rVV10": 8, "rev-vdW-DF2": 7, "optB88-vdW": 8, "RPBE": 7}}, "values": [{"quantity": "the energy of adding the first molecule", "eV": {"r²SCAN+rVV10": -0.91, "rev-vdW-DF2": -0.66, "optB88-vdW": -0.74, "RPBE": 0.11}, "agreement": "The slab's 3 methods with dispersion agree on the sign, and span 0.25 eV, or 27% of r²SCAN+rVV10's value. RPBE, without dispersion, has the opposite sign to r²SCAN+rVV10."}, {"quantity": "the mean energy of adding a molecule, up to the full layer", "eV": {"r²SCAN+rVV10": -0.93, "rev-vdW-DF2": -0.63, "optB88-vdW": -0.74, "RPBE": 0.48}, "agreement": "The slab's 3 methods with dispersion agree on the sign, and span 0.30 eV, or 32% of r²SCAN+rVV10's value. RPBE, without dispersion, has the opposite sign to r²SCAN+rVV10."}], "notes": ["On a 3×3 mesh of k-points, r²SCAN+rVV10 moves the first molecule's energy by +0.00 eV (0%).", "On a 3×3 mesh of k-points, r²SCAN+rVV10 moves the full layer's mean energy by -0.01 eV (1%)."], "structure": {"about": "The full layer as r²SCAN+rVV10 relaxed it, in Å, without the hydrogens on carbon. The vacuum lies along +z.", "cell_in_the_plane": [[13.08, 0.0], [-6.54, 11.33]], "molecules": ["C -0.10 0.44 15.06; N -0.50 1.28 16.01; C -1.17 2.22 15.32; N -1.20 2.00 14.02; N -0.50 0.82 13.83", "C -3.99 4.02 15.34; N -3.80 5.04 16.18; C -3.58 6.08 15.36; N -3.63 5.74 14.07; N -3.88 4.39 14.05", "C 6.98 1.32 15.15; N 7.84 0.70 15.96; C 8.93 0.55 15.20; N 8.78 1.06 13.98; N 7.50 1.57 13.94", "C 3.32 2.05 15.27; N 3.97 2.78 16.18; C 4.64 3.66 15.43; N 4.45 3.50 14.12; N 3.56 2.45 14.02", "C 1.27 8.82 15.37; N 2.10 8.09 16.13; C 2.69 7.29 15.24; N 2.28 7.52 13.99; N 1.34 8.52 14.07", "C 5.46 8.52 15.36; N 6.04 7.50 16.03; C 6.41 6.67 15.06; N 6.10 7.13 13.84; N 5.48 8.35 14.04", "C -2.06 10.28 15.43; N -3.15 9.96 16.14; C -3.93 9.37 15.23; N -3.37 9.30 14.03; N -2.14 9.90 14.15", "C -0.41 5.98 15.05; N 0.32 5.37 15.97; C 0.98 4.43 15.27; N 0.67 4.42 13.98; N -0.25 5.45 13.82"], "atoms_of_the_face_that_they_are_bonded_to": "Cu -1.43 5.11 12.17; Cu -1.50 2.62 12.17; Cu 0.81 3.68 12.15; Cu 0.73 1.15 12.15; Cu 2.89 2.37 12.17; Cu 5.08 3.81 12.24; Cu 7.18 2.49 12.19; Cu 9.39 3.74 12.20; Cu -3.70 8.79 12.17; Cu -1.45 10.10 12.27; Cu 9.51 1.18 12.15; Cu -3.60 6.33 12.19; Cu 0.70 8.87 12.23; Cu 11.67 -0.04 12.15; Cu 0.71 6.33 12.12; Cu 2.93 7.45 12.15; Cu 5.02 8.88 12.19; Cu 5.13 6.25 12.16; Cu 7.25 7.47 12.13"}, "run_times": ["search for a layer's packing with the learned potential PET-MAD and D3(BJ), 10 runs (115 to 178 atoms): 355 to 1,099 s each on 32 vCPUs (AMD EPYC).", "r²SCAN+rVV10 relaxation, with the learned potential PET-MAD choosing the steps, 3 runs (108 to 157 atoms): 70 to 1,465 s each on 16 vCPUs (AMD EPYC, Intel Xeon).", "r²SCAN+rVV10 single point, with a search for lower electronic states, 12 runs (108 to 171 atoms): 738 to 2,660 s each on 16 vCPUs (AMD EPYC, Intel Xeon).", "anneals by molecular dynamics, and relaxations with a learned potential, and not DFT, 9 runs (115 to 171 atoms): 101 to 256 s each on one shared H100.", "r²SCAN+rVV10 start of a relaxation, with the learned potential PET-MAD choosing the steps, 44 runs (115 to 171 atoms): 85 to 672 s each on 16 vCPUs (AMD EPYC, Intel Xeon).", "r²SCAN+rVV10 relaxation of a molecule in the DFT code, with the learned potential PET-MAD choosing the steps, 2 runs (2 to 8 atoms): 13 to 347 s each on 8 vCPUs (AMD EPYC, Intel Xeon).", "r²SCAN+rVV10 single point of a molecule in the DFT code, with a search for lower electronic states, 2 runs (2 to 8 atoms): 14 to 307 s each on 8 vCPUs (AMD EPYC, Intel Xeon).", "search for a layer's weakest molecule with the learned potential PET-MAD and D3(BJ) (164 atoms): 88 s on 16 vCPUs (Intel Xeon).", "rev-vdW-DF2 single point, with a search for lower electronic states, 10 runs (108 to 171 atoms): 415 to 755 s each on 16 vCPUs (AMD EPYC, Intel Xeon).", "optB88-vdW single point, with a search for lower electronic states, 10 runs (108 to 171 atoms): 378 to 1,369 s each on 16 vCPUs (AMD EPYC, Intel Xeon).", "RPBE single point, with a search for lower electronic states, 10 runs (108 to 171 atoms): 339 to 627 s each on 16 vCPUs (AMD EPYC).", "rev-vdW-DF2 single point of a molecule in the DFT code, with a search for lower electronic states, 2 runs (2 to 8 atoms): 14 to 62 s each on 8 vCPUs (AMD EPYC, Intel Xeon).", "optB88-vdW single point of a molecule in the DFT code, with a search for lower electronic states, 2 runs (2 to 8 atoms): 14 to 53 s each on 8 vCPUs (AMD EPYC, Intel Xeon).", "RPBE single point of a molecule in the DFT code, with a search for lower electronic states, 2 runs (2 to 8 atoms): 7 to 35 s each on 8 vCPUs (AMD EPYC, Intel Xeon).", "r²SCAN+rVV10 single point, with a search for lower electronic states, 3 runs (108 to 164 atoms): 762 to 1,692 s each on 32 vCPUs (AMD EPYC, Intel Xeon)."]}